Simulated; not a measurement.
{"series": "The hops that limit the travel of guests with a vacancy of Zn in zinc-blende ZnTe, at the charge 0", "what_changes": "the guest", "about": "These values are gathered from the members' own records, and the series may have further members that aren't given here. A pair of members is compared in the methods that have both. The methods disagree on it if two put it in opposite orders, each by more than any stated margin, and it's otherwise too close to tell if one is within that margin. Signs are counted likewise. A percentage is null where the mean size is within the margin. Agreement between methods doesn't show that they're right.", "quantities": [{"quantity": "the migration volume, in Å³", "methods_and_checks": ["Plane-wave PAW DFT, from supercells' stresses, with each method on its own lattice. This kind missed its check against measurements. The main methods missed five measured migration volumes, all small, by 93% of their mean size on average. Only one was in a host with a gap, germanium, where r²SCAN has the right sign but over twice the size. No saddle's anisotropy was checked. A migration volume can depend on the supercell's size, mostly in oxides and Ge. In r²SCAN a larger supercell changed 13 of 77 migration volumes by over 10% and 0.5 Å³, with a median of 19% among those. Ten of them were among the 32 in oxides, and two among the five in Ge."], "members": [{"member": "Si on a site of Zn paired with a vacancy of Zn", "note": "The atom that moves most is Si.", "r²SCAN": -6.1, "HSE06": -8.5, "PBEsol": -5.6}, {"member": "Sn on a site of Zn paired with a vacancy of Zn", "note": "The atom that moves most is Zn.", "r²SCAN": -3.2, "HSE06": -3.8, "PBEsol": -2.9}, {"member": "Ti on a site of Zn paired with a vacancy of Zn", "note": "The atom that moves most is Zn.", "r²SCAN": 4.3, "HSE06": 4.5, "DD-r²SCAN": 4.5}], "agreement": {"margin": 0.7, "all methods": {"on_each_member's_sign": {"agree": 3, "disagree": 0}, "on_each_pair's_order": {"agree": 3, "disagree": 0}}, "HSE06 against r²SCAN": {"on_each_member's_sign": {"agree": 3, "disagree": 0}, "on_each_pair's_order": {"agree": 3, "disagree": 0}, "mean_difference": -0.933, "mean_absolute_difference_as_percent_of_the_mean_size": 23.5, "mean_absolute_difference_in_changes_between_members_as_percent_of_their_mean_size": 25.0}, "PBEsol against r²SCAN": {"on_each_member's_sign": {"agree": 2, "disagree": 0}, "on_each_pair's_order": {"agree": 1, "disagree": 0}, "mean_difference": 0.4, "mean_absolute_difference_as_percent_of_the_mean_size": 8.6, "mean_absolute_difference_in_changes_between_members_as_percent_of_their_mean_size": 6.9}}}]}